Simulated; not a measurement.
{"material": "Hf0.5Zr0.5O2 with La on 6.25% of the cation sites and compensating vacancies on 1.56% of the O sites, as a (001) film at +1% biaxial strain", "series": ["Hf0.5Zr0.5O2 with 2 X on cation sites and 1 anion vacancy, in a cell of 32 formula units, as a (001) film at +1% strain: the element X changes", "Hf0.5Zr0.5O2 with 2 La on cation sites and 1 anion vacancy, in a cell of 32 formula units, as a (001) film: the strain changes", "Fluorite oxides with 2 La on cation sites and 1 anion vacancy, in a cell of 32 formula units, as a (001) film at +1% strain: the host changes"], "method": "Plane-wave PAW DFT in our DFT code, with static nuclei, in a neutral periodic cell of 32 formula units, Hf15Zr15La2O63. Structures were searched with the learned potential PET-MAD, which also proposed the steps, and relaxed on r²SCAN+rVV10's forces at the k-point (¼, ¼, ¼). Values in r²SCAN, PBEsol and LDA are each relaxed again in that functional, on its own lattice, and HSE06's are single points on the r²SCAN+rVV10 structures. Energies, gaps and charges are taken on four k-points that include Γ, after a search for lower electronic states, which also tries spin in the main method, and in the others if the gap is narrow. A gap is between the last filled and the first empty level there, a defect's included. The smooth cutoff is centred at 570 eV, or 510 eV in HSE06. The film is a bulk cell with no surfaces, whose plane is held at this strain from the same composition's stress-free polar phase (positive is tensile). It can stretch and shear out of that plane. The polar phase's long axis is a, its polar and spacer layers alternate along b, and its polar axis is c. Space groups are those of the pure oxides. The starting state was tested for a plateau by relaxing its atoms further, towards 0.001 eV/Å, and then its cell if they moved, and any fall of over 0.5 meV per formula unit was kept. The reversed states and any minimum on a route weren't tested so. The cations are in one fixed quasi-random arrangement. Coordinations are Hoppe's effective ones, with their weighted bond lengths. The dopants' and vacancies' sites aren't searched again in the reversed state, so it can differ in energy. Uniform reversal is a climbing elastic band on which the rows of anions along c are held in step, as is the ions' net shift along a and b. The atoms are otherwise free. A barrier is its top over the starting state. That top wasn't tested for a second unstable direction, so a lower way may lie beside it. The polarisation is half the charge that a reversal moves along c, by Berry phases. Those phases, and the images' and the reversed state's energies, are at (¼, ¼, ¼). The steepest slope is the field along c at which the band's own path would run downhill throughout. Nothing is relaxed in a field, so it only estimates the intrinsic coercive field. Real films switch by nuclei and moving walls, at lower fields. The free path holds no atoms, and its barrier depends on the cell's size. It was searched with PET-MAD, on which its way between the saddles rests. The other methods have only the saddle that is highest in the main one.", "known_errors": ["The checks against measurements give mean differences, for r²SCAN+rVV10 unless another method is named. Our marks were set beforehand. A value's is in brackets, and changes between compositions or stresses have to be within 50% of their size, with 80% going the right way.", "The polarisation by the tetragonal route, against spontaneous ones inferred from Y-doped HfO2 films: 12% off on 3 values (mark 20%). This met our marks.", "That polarisation, against √3 times the remanent one of (111) HfO2 films with Ce, Y or Zr: 2.1 times as large on 5 values (mark 20%); the changes are 46% off; 2 of 2 go the right way. This missed our marks. A remanent value counts only the part of a film that is polar and switches.", "The steepest slope of a uniform reversal's energy against its polarisation, on the route where it's least, against the coercive fields along c of (111) HfO2 films with Ce, Y or Zr: 7.7 times as large on 5 values (mark 50%). This missed our marks. Films switch by nuclei and moving walls.", "Barriers have no measured values. Other dopants weren't checked, nor the effects of vacancies or strain.", "VASP's r²SCAN+rVV10 differs by 4% on 22 barriers (of 74 meV per formula unit on average).", "In undoped crystals, on 24 barriers (of 106 meV per formula unit on average), the differences from the RPA are 5% for r²SCAN+rVV10, 7% for r²SCAN, 5% for PBEsol, 9% for LDA and 12% for HSE06.", "The free path is searched twice, the second time harder, and the lower sound one is kept. ", "Our DFT code warns that the Berry phases' mesh is coarse, but 2×2×4 k-points changed 15 polarisations by 0.3% at most.", "Another quasi-random arrangement of the dopants changed 48 uniform barriers by 11% on average, and 37 meV per formula unit at most."], "doubts": ["Some of these results are doubtful; see the notes after them."], "starting_state": {"r²SCAN+rVV10": {"a_b_c_A": [5.334, 5.117, 5.078], "angles_deg": [89.7, 90.0, 90.0], "volume_per_cation_site_A3": 34.64, "by_element": {"La": {"coordination": 6.6, "bond_A": 2.401, "bader_charge_e": 2.14}, "Hf": {"coordination": 6.6, "bond_A": 2.139, "bader_charge_e": 2.73}, "Zr": {"coordination": 6.5, "bond_A": 2.146, "bader_charge_e": 2.68}, "O": {"coordination": 3.3, "bond_A": 2.148, "bader_charge_e": -1.36}}, "mean_anion_shifts_from_fluorite_A": {"tetragonal_along_a": 0.361, "polar_along_c": 0.266, "antipolar_along_c": 0.267}, "mean_stress_in_the_plane_GPa": 4.1}, "gap_eV": {"r²SCAN+rVV10": 3.9, "HSE06": 4.96}}, "uniform_reversal": {"by the tetragonal structure": {"motion": "The threefold oxygens go back through their fluorite sites, and the same layers end polar.", "barrier_meV_per_formula_unit": {"r²SCAN+rVV10": 62.0, "r²SCAN": 60.2, "PBEsol": 57.5, "LDA": 56.0, "HSE06": 59.3}, "polarisation_uC_per_cm2": {"r²SCAN+rVV10": 43.5, "r²SCAN": 41.3, "PBEsol": 44.2, "LDA": 46.5}, "steepest_slope_as_a_field_there_and_back_MV_per_cm": {"r²SCAN+rVV10": [10.5, 6.3], "r²SCAN": [8.8, 5.7], "PBEsol": [10.3, 6.3], "LDA": [10.3, 6.4]}, "reversed_state's_energy_meV_per_formula_unit": {"r²SCAN+rVV10": 40.2, "r²SCAN": 38.6, "PBEsol": 35.5, "LDA": 36.3}, "r²SCAN+rVV10": {"tetragonal_minimum": "none, so the band may pass by other structures", "anions'_mean_travel_against_the_cations_A": 0.499, "effective_charge_of_an_anion_over_that_travel_e": -1.92, "images": {"charge_switched_uC_per_cm2": [0.0, 6.3, 12.9, 20.1, 28.1, 36.7, 45.4, 51.8, 59.5, 67.1, 74.3, 80.9, 87.1], "energy_meV_per_formula_unit": [0.0, 5.8, 19.6, 35.1, 46.2, 51.4, 54.9, 59.7, 61.8, 60.1, 53.0, 44.3, 40.2], "largest_force_left_eV_per_A": 0.03}}, "top": {"r²SCAN+rVV10": {"a_b_c_A": [5.334, 5.117, 5.085], "angles_deg": [91.3, 90.2, 90.0], "volume_per_cation_site_A3": 34.69, "by_element": {"La": {"coordination": 7.0, "bond_A": 2.391, "bader_charge_e": 2.14}, "Hf": {"coordination": 6.1, "bond_A": 2.123, "bader_charge_e": 2.73}, "Zr": {"coordination": 6.2, "bond_A": 2.142, "bader_charge_e": 2.69}, "O": {"coordination": 3.1, "bond_A": 2.142, "bader_charge_e": -1.36}}, "mean_anion_shifts_from_fluorite_A": {"tetragonal_along_a": 0.308, "polar_along_c": -0.073, "antipolar_along_c": -0.067}, "mean_stress_in_the_plane_GPa": 3.4}, "gap_eV": {"r²SCAN+rVV10": 3.92, "HSE06": 5.01}}}, "with the layers changing roles": {"motion": "The spacer layers turn polar as the polar ones turn into spacers. Halfway is the Pbcn structure, or the tetragonal one where the antipolar shift vanishes.", "barrier_meV_per_formula_unit": {"r²SCAN+rVV10": 34.8, "PBEsol": 29.8, "LDA": 40.0, "HSE06": 20.1}, "HSE06_along_the_band": {"about": "The r²SCAN+rVV10 top is image 5, where the start is 0. HSE06 was run on each inner image whose r²SCAN+rVV10 energy over the start is positive and exceeds 80% of HSE06's at that top, and its highest counts as its top. Its own path wasn't relaxed.", "energy_by_image_meV_per_formula_unit": {"3": 14.2, "4": 19.4, "5": 20.1, "6": 16.6, "7": 10.2, "8": 2.8, "9": -5.9, "15": 0.6, "16": 5.1, "17": 6.8, "18": 9.5, "19": 12.8, "20": 14.9, "the band's end": 15.8}}, "polarisation_uC_per_cm2": {"r²SCAN+rVV10": 39.8, "PBEsol": 39.5, "LDA": 41.7}, "steepest_slope_as_a_field_there_and_back_MV_per_cm": {"r²SCAN+rVV10": [11.6, 10.4], "PBEsol": [10.9, 13.4], "LDA": [13.1, 12.2]}, "reversed_state's_energy_meV_per_formula_unit": {"r²SCAN+rVV10": 23.5, "PBEsol": 18.4, "LDA": 22.9}, "antipolar_shift_near_halfway_A": {"r²SCAN+rVV10": 0.24, "PBEsol": 0.25, "LDA": 0.24}, "r²SCAN+rVV10": {"anions'_mean_travel_against_the_cations_A": 0.454, "effective_charge_of_an_anion_over_that_travel_e": -1.92, "images": {"charge_switched_uC_per_cm2": [0.0, 3.9, 8.2, 12.4, 16.6, 21.0, 25.7, 30.8, 36.0, 40.6, 44.3, 47.5, 52.9, 57.0, 60.7, 64.0, 67.1, 70.1, 72.9, 74.4, 77.1, 79.5], "energy_meV_per_formula_unit": [0.0, 3.8, 12.9, 23.5, 31.5, 34.8, 33.4, 29.0, 23.6, 17.0, 10.3, 3.7, 6.3, 9.7, 15.2, 19.9, 21.9, 21.2, 22.2, 24.5, 24.5, 23.5], "largest_force_left_eV_per_A": 0.08}}, "top": {"r²SCAN+rVV10": {"a_b_c_A": [5.334, 5.117, 5.131], "angles_deg": [89.8, 93.2, 90.0], "volume_per_cation_site_A3": 34.95, "by_element": {"La": {"coordination": 6.7, "bond_A": 2.398, "bader_charge_e": 2.14}, "Hf": {"coordination": 6.4, "bond_A": 2.121, "bader_charge_e": 2.73}, "Zr": {"coordination": 6.0, "bond_A": 2.12, "bader_charge_e": 2.68}, "O": {"coordination": 3.1, "bond_A": 2.13, "bader_charge_e": -1.36}}, "mean_anion_shifts_from_fluorite_A": {"tetragonal_along_a": 0.365, "polar_along_c": 0.145, "antipolar_along_c": 0.216}, "mean_stress_in_the_plane_GPa": 0.5}, "gap_eV": {"r²SCAN+rVV10": 3.84, "HSE06": 4.92}}}, "across the cation planes": {"motion": "The threefold oxygens go on through a plane of cations, by the Pbcm structure. That moves charge the opposite way to the other two routes.", "barrier_meV_per_formula_unit": {"r²SCAN+rVV10": 142.0, "r²SCAN": 155.7, "PBEsol": 143.4, "LDA": 137.3, "HSE06": 173.2}, "polarisation_uC_per_cm2": {"r²SCAN+rVV10": 66.8, "r²SCAN": 68.6, "PBEsol": 66.9, "LDA": 66.0}, "steepest_slope_as_a_field_there_and_back_MV_per_cm": {"r²SCAN+rVV10": [16.1, 15.6], "r²SCAN": [16.8, 16.6], "PBEsol": [16.4, 16.1], "LDA": [16.5, 16.2]}, "reversed_state's_energy_meV_per_formula_unit": {"r²SCAN+rVV10": 6.3, "r²SCAN": 6.8, "PBEsol": 5.7, "LDA": 5.1}, "r²SCAN+rVV10": {"anions'_mean_travel_against_the_cations_A": 0.712, "effective_charge_of_an_anion_over_that_travel_e": -2.06, "images": {"charge_switched_uC_per_cm2": [0.0, 8.0, 18.1, 31.5, 48.7, 68.1, 85.7, 101.8, 115.4, 125.9, 133.6], "energy_meV_per_formula_unit": [0.0, 9.2, 42.3, 83.6, 124.2, 142.0, 127.1, 88.1, 43.0, 14.2, 6.3], "largest_force_left_eV_per_A": 0.03}}, "top": {"r²SCAN+rVV10": {"a_b_c_A": [5.334, 5.117, 4.959], "angles_deg": [90.3, 90.0, 90.0], "volume_per_cation_site_A3": 33.84, "by_element": {"La": {"coordination": 6.8, "bond_A": 2.429, "bader_charge_e": 2.14}, "Hf": {"coordination": 6.3, "bond_A": 2.127, "bader_charge_e": 2.71}, "Zr": {"coordination": 6.2, "bond_A": 2.145, "bader_charge_e": 2.67}, "O": {"coordination": 3.1, "bond_A": 2.132, "bader_charge_e": -1.35}}, "mean_anion_shifts_from_fluorite_A": {"tetragonal_along_a": 0.351, "polar_along_c": 0.616, "antipolar_along_c": 0.615}, "mean_stress_in_the_plane_GPa": 4.9}, "gap_eV": {"r²SCAN+rVV10": 3.9, "HSE06": 4.96}}}}, "easiest_uniform_route": {"r²SCAN+rVV10": "with the layers changing roles", "LDA": "with the layers changing roles", "HSE06": "with the layers changing roles"}, "lowest_free_path_found": {"search": "PET-MAD relaxed 14 paths, towards 3 reversed states. The one that was kept, by its r²SCAN+rVV10 top, began as the route with the layers changing roles, taken as a moving front. It has 2 high summits in PET-MAD, of which r²SCAN+rVV10 refined 1.", "barrier_meV_per_formula_unit": {"r²SCAN+rVV10": 23.9, "r²SCAN": 17.0, "PBEsol": 19.1, "LDA": 26.5}, "PET-MAD": {"deepest_well_on_the_way_under_both_polar_states_meV_per_formula_unit": 9}, "r²SCAN+rVV10": {"barrier_eV_per_cell": 0.76, "barrier_over_the_lowest_uniform_one": 0.69, "rows_of_oxygen_at_the_top": {"under a fifth of the way": 7, "on their way": 9, "over four fifths of the way": 0}}, "top": {"r²SCAN+rVV10": {"a_b_c_A": [5.334, 5.117, 5.117], "angles_deg": [89.8, 93.1, 90.0], "volume_per_cation_site_A3": 34.87, "by_element": {"La": {"coordination": 6.8, "bond_A": 2.406, "bader_charge_e": 2.15}, "Hf": {"coordination": 6.5, "bond_A": 2.131, "bader_charge_e": 2.73}, "Zr": {"coordination": 6.2, "bond_A": 2.125, "bader_charge_e": 2.68}, "O": {"coordination": 3.2, "bond_A": 2.137, "bader_charge_e": -1.36}}, "mean_anion_shifts_from_fluorite_A": {"tetragonal_along_a": 0.373, "polar_along_c": 0.176, "antipolar_along_c": 0.25}, "mean_stress_in_the_plane_GPa": 1.3}, "gap_eV": {"r²SCAN+rVV10": 3.96, "HSE06": 5.05}}}, "changes": {"from": "Hf0.5Zr0.5O2 with La on 6.25% of the cation sites and compensating vacancies on 1.56% of the O sites, as a (001) film at 0% biaxial strain", "the barrier to uniform reversal by the tetragonal structure, in meV per formula unit": {"r²SCAN+rVV10": 5.2, "r²SCAN": 5.8, "PBEsol": 5.9, "LDA": 5.6, "HSE06": 8.2, "methods_agree_on_the_sign": "yes"}, "the barrier to uniform reversal with the layers changing roles, in meV per formula unit": "Not compared, as the two cases' bands pass by different structures halfway.", "the barrier to uniform reversal across the cation planes, in meV per formula unit": {"r²SCAN+rVV10": 2.8, "r²SCAN": 5.5, "PBEsol": 2.4, "LDA": -1.2, "HSE06": 6.0, "methods_agree_on_the_sign": "too close to tell"}, "the polarisation that reverses by the tetragonal structure, in μC/cm²": {"r²SCAN+rVV10": -3.2, "r²SCAN": -3.6, "PBEsol": -2.9, "LDA": -1.6, "methods_agree_on_the_sign": "yes"}, "the polarisation that reverses across the cation planes, in μC/cm²": {"r²SCAN+rVV10": 1.2, "r²SCAN": 1.6, "PBEsol": 1.0, "LDA": 0.3, "methods_agree_on_the_sign": "too close to tell"}}, "r²SCAN+rVV10_structure_at_the_top_with_the_layers_changing_roles": {"cell_A": [[10.668, 0.0, 0.0], [0.0, 10.233, 0.0], [-0.571, 0.041, 10.246]], "fractional_positions": {"La": "0.0017 0.0059 0.0146; 0.2467 0.4937 0.2539", "Hf": "0.0219 0.0102 0.5012; 0.9745 0.2560 0.7644; 0.0230 0.5111 0.5055; 0.9861 0.7421 0.2578; 0.2718 0.2369 0.5055; 0.2738 0.7391 0.5042; 0.5067 0.2483 0.2719; 0.4817 0.2597 0.7666; 0.5072 0.5176 0.0001; 0.5210 0.5169 0.5013; 0.4875 0.7546 0.2563; 0.7333 0.9880 0.7693; 0.7546 0.2440 0.0051; 0.7725 0.2352 0.5066; 0.7572 0.7377 0.0015", "Zr": "0.9825 0.2553 0.2681; 0.0037 0.5159 0.0017; 0.9829 0.7568 0.7595; 0.2396 0.9998 0.2702; 0.2337 0.9909 0.7582; 0.2526 0.2312 0.9884; 0.2323 0.4957 0.7654; 0.2575 0.7419 0.0019; 0.5054 0.0187 0.0088; 0.5252 0.0108 0.5063; 0.4825 0.7590 0.7663; 0.7413 0.0050 0.2558; 0.7310 0.5084 0.2584; 0.7319 0.4953 0.7612; 0.7737 0.7418 0.5007", "O": "0.1597 0.1459 0.1366; 0.1143 0.1391 0.3783; 0.1709 0.1168 0.6181; 0.1132 0.1471 0.8669; 0.0554 0.3993 0.1654; 0.1624 0.3868 0.4318; 0.0664 0.4009 0.6790; 0.1662 0.4033 0.9381; 0.1277 0.6519 0.1166; 0.1159 0.6414 0.3786; 0.1685 0.6195 0.6190; 0.1022 0.6290 0.8670; 0.0796 0.8987 0.1990; 0.1845 0.9039 0.4331; 0.0707 0.8964 0.6625; 0.1525 0.8785 0.8996; 0.4009 0.1600 0.1233; 0.3735 0.1187 0.3765; 0.4224 0.1314 0.6243; 0.3565 0.1122 0.8747; 0.4129 0.3623 0.4050; 0.3164 0.3470 0.6733; 0.4033 0.3629 0.9208; 0.3939 0.6270 0.1216; 0.3760 0.6247 0.3820; 0.4168 0.6266 0.6262; 0.3565 0.6180 0.8768; 0.3245 0.8621 0.1616; 0.4258 0.8610 0.4133; 0.3247 0.8516 0.6663; 0.4043 0.8642 0.9164; 0.6415 0.1420 0.1334; 0.6240 0.1376 0.3841; 0.6724 0.1177 0.6276; 0.6012 0.1398 0.8827; 0.5401 0.4110 0.1701; 0.6629 0.3898 0.4113; 0.5662 0.3976 0.6660; 0.6513 0.3955 0.9193; 0.6374 0.6403 0.1272; 0.6152 0.6429 0.3765; 0.6659 0.6194 0.6192; 0.6077 0.6387 0.8768; 0.5698 0.9094 0.1712; 0.6783 0.8974 0.4139; 0.5742 0.8946 0.6676; 0.6488 0.8944 0.9217; 0.8804 0.1327 0.1422; 0.8662 0.1067 0.3857; 0.9217 0.1303 0.6231; 0.8436 0.1240 0.8723; 0.8026 0.3597 0.1667; 0.9162 0.3550 0.4228; 0.8162 0.3518 0.6675; 0.9043 0.3579 0.9196; 0.8844 0.6183 0.1255; 0.8655 0.6082 0.3755; 0.9156 0.6259 0.6230; 0.8525 0.6105 0.8780; 0.8259 0.8562 0.1624; 0.9306 0.8471 0.4208; 0.8207 0.8555 0.6629; 0.8853 0.8511 0.9011"}}, "notes_on_the_results": {"doubts": ["In r²SCAN, the reversed state of the route with the layers changing roles relaxed to a structure nearer to the monoclinic phase. It ended 0.18 Å rms from the pure monoclinic phase, with 0 atoms over 0.7 Å from its sites, and 25% of the way to the tetragonal phase.", "The structure found as the free path's top lies no higher than an end of its path in HSE06 (12.6 meV per formula unit), so it's no top there, and isn't given as a barrier."]}, "run_times": ["tighter r²SCAN+rVV10 relaxations of the phases in our DFT code, 5 runs (95 atoms): 68 to 269 s each on 8 vCPUs (AMD EPYC, Intel Xeon).", "one route's r²SCAN+rVV10 relaxations and elastic bands in our DFT code, with starts and steps from PET-MAD, 3 runs (95 atoms): 746 to 2,757 s each on 8 vCPUs (AMD EPYC, Intel Xeon).", "a search for paths with PET-MAD, and its r²SCAN+rVV10 saddles in our DFT code, 2 runs (95 atoms): 1,655 to 3,252 s each on 16 vCPUs (AMD EPYC, Intel Xeon).", "r²SCAN+rVV10 single points in our DFT code, with a search for lower electronic states and Bader charges (95 atoms): 3,034 s on 8 vCPUs (Intel Xeon).", "the phases, bands and saddle relaxed again in r²SCAN, in our DFT code, with steps from PET-MAD (95 atoms): 2,836 s on 8 vCPUs (Intel Xeon).", "tighter r²SCAN relaxations of the phases in our DFT code (95 atoms): 218 s on 8 vCPUs (AMD EPYC).", "r²SCAN single points in our DFT code, with a search for lower electronic states (95 atoms): 492 s on 8 vCPUs (AMD EPYC).", "the phases, bands and saddle relaxed again in PBEsol, in our DFT code, with steps from PET-MAD (95 atoms): 4,238 s on 8 vCPUs (Intel Xeon).", "tighter PBEsol relaxations of the phases in our DFT code (95 atoms): 187 s on 8 vCPUs (Intel Xeon).", "PBEsol single points in our DFT code, with a search for lower electronic states (95 atoms): 300 s on 8 vCPUs (Intel Xeon).", "the phases, bands and saddle relaxed again in LDA, in our DFT code, with steps from PET-MAD (95 atoms): 1,929 s on 8 vCPUs (Intel Xeon).", "tighter LDA relaxations of the phases in our DFT code (95 atoms): 153 s on 8 vCPUs (Intel Xeon).", "LDA single points in our DFT code, with a search for lower electronic states (95 atoms): 200 s on 8 vCPUs (AMD EPYC).", "HSE06 single points in our DFT code, with a search for lower electronic states, 3 runs (95 atoms): 17 to 115 s each on one H100.", "r²SCAN+rVV10 single points in our DFT code, with a search for lower electronic states and Berry phases (95 atoms): 5,365 s on 8 vCPUs (Intel Xeon).", "r²SCAN single points in our DFT code, with a search for lower electronic states and Berry phases (95 atoms): 1,151 s on 8 vCPUs (AMD EPYC).", "PBEsol single points in our DFT code, with a search for lower electronic states and Berry phases (95 atoms): 769 s on 8 vCPUs (Intel Xeon).", "LDA single points in our DFT code, with a search for lower electronic states and Berry phases (95 atoms): 1,174 s on 8 vCPUs (Intel Xeon)."]}